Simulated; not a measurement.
{"material": "amorphous SiO₂/largely crystalline HfO₂ with an oxide layer of 75% Gd and 25% Ge", "family": "dipole layers between amorphous silica and largely crystalline hafnia", "design": {"dopant": "Ge", "codopant": "Gd", "share": 75}, "added_cations_1e14_per_cm2": {"Gd": 5.44, "Ge": 1.81}, "method": "Learned potentials made this structure. NEP89 quenched the two films, and PET-MAD relaxed them, and then, with every mass set to 25 u, melted the middle of the stack at 5000 K, held it at 3200 K for 4.5 ps, cooled it to 1400 K in 9 ps and then to 100 K, and relaxed it. r²SCAN in VASP at 420 eV (PAW, Γ point, dipole correction) then relaxed it for up to 12 steps, towards 0.12 eV/Å. Atoms tagged 0 stayed where the potentials put them, and those tagged 2 moved as one body. A threshold shift is the vacuum step of a blank, which is the same stack with a layer of HfO₂, less this stack's. The learned potential is poor for open 4f shells, so it melted Y in place of Gd, and only the DFT relaxation tells the two apart. There Gd is trivalent, with its 4f electrons held in the core, so their levels are left out of the gap. Our DFT code has no PAW file of Eu, Gd or Yb with 4f in the core, so VASP calculated these cells. The undoped ones are our DFT code's.", "check_against_measurements": "This method missed its check: for six elements, differences between mean shifts were 0.32 V off, where 0.25 was allowed and predicting no change gives 0.44. That supports a large change's direction, and not its size. The other quantities are unchecked. Measured with Gd alone, in other stacks: about −0.35 V from a cap of unknown dose, though +0.11 V without the gate's silicon overlayer (Caraveo-Frescas et al., Applied Physics Letters, 2012). No measured shift was compared for Ge.", "limits": "There is no silicon channel, gate metal or fixed charge, and the layer was put at the interface by hand. The potentials have no explicit long-range electrostatics. PET-MAD's energies favour large dipoles more than r²SCAN's do, so it probably exaggerates differences between layers. The slab's free faces can set its gap. The melt's height is fixed by an assumed volume for each oxide, which the added thickness mostly repeats.", "note": "This is one small glass. Its step scatters from glass to glass by 0.6 to 1.2 V, depending on the layer, so only the mean of many is a prediction. A state's shares are of its weight inside VASP's PAW spheres, and another division would give other shares.", "zero_of_the_shifts": "The blank only adds HfO₂ to HfO₂, which should shift nothing, yet its vacuum step lies 0.26 ± 0.05 V from that of the stack with no layer, for an unknown cause. So the zero of these shifts is unsure by about that much, and those from the blank were mostly more negative than the measured ones.", "threshold_shift_of_all_cells_V": {"mean": -0.382, "standard_error": 0.074, "cells": 127, "mean_from_the_stack_with_no_layer": -0.122}, "r2SCAN": {"vacuum_step_hafnia_less_silica_eV": -1.396, "slab_gap_eV": 4.168, "highest_filled_state_shares": {"Si": 0.0, "O": 0.91, "Hf": 0.03, "Ge": 0.01, "Gd": 0.05}, "lowest_empty_state_shares": {"Si": 0.01, "O": 0.34, "Hf": 0.3, "Ge": 0.19, "Gd": 0.16}, "threshold_shift_V": -0.083, "largest_force_left_eV_per_angstrom": 0.542, "dopants": {"Gd": {"effective_coordination_number": 5.04, "oxygen_bond_angstrom": 2.269, "share_of_its_oxygens_on_Si": 0.48, "share_of_its_oxygens_on_Hf": 0.48}, "Ge": {"effective_coordination_number": 3.82, "oxygen_bond_angstrom": 1.776, "share_of_its_oxygens_on_Si": 0.0, "share_of_its_oxygens_on_Hf": 0.71}}, "Si_O_Si_bridges": 42, "oxygens_on_one_Si": 12, "O_O_bonds": 0}, "structure_from_the_learned_potentials": {"cell_angstrom": [10.5, 10.5, 29.0], "elements": "Si O Si O O O O O O Si O O Si O O O Si O O O Si O O O Si O O O O O Si O Si Si Si Si Si Si O O O O O Si Si O O O Si O O Si O Si Si O O Si O Si O O O O Si O O O O O Si O O Hf O O O O O O O O Hf Hf O Hf O O Hf O O O O O O O O O Hf Hf Hf Hf Hf Hf Hf O Hf O O O O O Hf Hf Hf Hf O O O Hf O O O Hf O O O Hf O O O O O Hf Hf O O O O Hf O Hf O O O Ge Gd Gd O O O Gd O O O O Ge O Gd Gd O O O O Gd", "tags": "001010011000010001111111000001010000111000110110110101100110010001101110211221221112112121212112221212111221111211212211222211222212122112121221111111111111111111111", "positions_angstrom": [[4.132, 8.754, 5.881], [2.688, 8.373, 5.179], [9.912, 9.356, 12.044], [7.721, 10.191, 6.242], [0.696, 3.916, 14.516], [3.812, 10.216, 6.489], [1.936, 1.716, 6.0], [4.09, 2.668, 10.139], [4.482, 10.425, 10.004], [5.612, 3.394, 6.593], [0.353, 2.418, 8.089], [10.269, 0.332, 6.596], [8.254, 7.881, 8.417], [9.334, 2.691, 10.281], [8.756, 3.938, 7.852], [3.432, 5.638, 8.299], [9.342, 2.672, 8.683], [2.403, 0.977, 11.035], [2.508, 6.85, 12.373], [7.97, 1.254, 12.121], [4.432, 8.923, 10.612], [5.367, 5.078, 10.32], [5.451, 1.178, 13.025], [1.466, 6.332, 10.062], [0.407, 1.832, 6.551], [3.043, 1.366, 8.269], [9.001, 9.326, 8.399], [4.945, 4.82, 6.17], [0.233, 7.231, 5.501], [0.359, 8.222, 11.404], [9.237, 6.753, 5.939], [3.505, 7.945, 9.722], [8.638, 3.799, 6.225], [2.546, 6.866, 8.924], [3.883, 5.871, 6.744], [1.753, 7.31, 6.027], [1.109, 6.784, 11.616], [6.65, 2.125, 12.428], [0.14, 0.13, 17.98], [9.83, 2.774, 5.724], [2.514, 5.866, 5.849], [5.71, 3.415, 8.197], [0.887, 6.229, 15.459], [0.287, 2.392, 14.155], [7.04, 8.724, 6.023], [3.618, 5.177, 16.486], [10.189, 2.556, 12.661], [8.46, 1.379, 8.205], [5.376, 3.578, 9.799], [10.185, 0.274, 11.332], [4.424, 7.41, 6.769], [0.109, 5.459, 14.307], [5.634, 8.903, 5.219], [7.398, 7.854, 11.197], [9.427, 1.692, 11.557], [9.16, 6.843, 7.562], [8.917, 5.226, 5.512], [3.428, 1.213, 9.837], [8.101, 7.275, 9.874], [3.354, 1.25, 6.701], [6.888, 8.104, 7.545], [0.211, 5.913, 12.686], [7.098, 3.296, 5.928], [4.581, 2.198, 6.189], [8.854, 0.055, 7.355], [9.669, 1.929, 15.247], [6.394, 2.935, 11.013], [1.863, 7.658, 7.646], [8.988, 5.54, 14.637], [7.515, 6.746, 12.352], [3.73, 7.52, 13.161], [8.114, 7.74, 5.276], [9.12, 1.703, 23.766], [3.624, 8.862, 16.319], [0.26, 3.573, 18.325], [6.311, 1.701, 23.817], [9.12, 5.206, 23.764], [3.376, 7.916, 14.654], [1.381, 3.452, 22.005], [3.876, 8.702, 23.767], [5.364, 5.738, 18.97], [2.968, 5.169, 20.065], [1.352, 1.747, 18.631], [10.415, 10.45, 23.393], [0.26, 6.85, 18.459], [7.066, 9.041, 17.024], [3.871, 1.708, 23.762], [5.266, 3.237, 17.95], [7.748, 1.703, 22.294], [5.22, 1.527, 19.684], [3.912, 6.951, 21.808], [8.891, 8.757, 16.158], [9.126, 8.704, 23.767], [2.704, 3.146, 18.032], [7.97, 8.736, 20.204], [3.868, 5.206, 23.768], [6.31, 5.201, 23.818], [3.906, 3.459, 21.808], [5.614, 0.766, 15.183], [5.165, 6.952, 23.393], [1.328, 8.714, 18.479], [2.499, 5.203, 22.292], [6.726, 1.737, 18.266], [9.224, 3.391, 19.611], [9.078, 7.127, 19.61], [6.631, 3.453, 22.004], [10.418, 6.952, 23.389], [2.689, 1.772, 20.189], [5.148, 8.676, 19.452], [7.904, 1.756, 20.094], [4.598, 2.64, 15.222], [9.157, 3.451, 21.81], [3.97, 7.043, 19.685], [3.942, 3.357, 19.56], [7.748, 5.203, 22.293], [4.134, 10.332, 19.705], [9.16, 10.451, 21.809], [1.061, 5.203, 23.815], [10.4, 8.84, 19.89], [9.231, 10.466, 19.704], [1.06, 1.701, 23.821], [6.317, 8.704, 23.819], [6.634, 10.451, 22.001], [5.16, 3.453, 23.391], [8.453, 5.237, 20.1], [4.961, 6.54, 13.146], [6.636, 6.954, 22.007], [5.168, 10.451, 23.392], [1.384, 10.453, 22.005], [3.91, 10.449, 21.81], [1.603, 9.026, 16.429], [9.16, 6.954, 21.807], [8.072, 3.253, 17.971], [2.503, 8.704, 22.293], [2.497, 1.703, 22.294], [6.976, 3.312, 13.509], [6.976, 1.801, 16.195], [1.387, 6.954, 21.999], [5.391, 10.384, 17.142], [10.411, 3.451, 23.393], [7.862, 10.5, 18.176], [7.752, 8.703, 22.294], [1.067, 8.701, 23.816], [2.632, 8.683, 20.195], [7.672, 7.094, 17.943], [6.168, 6.221, 17.511], [8.311, 7.912, 14.229], [10.466, 10.23, 15.691], [5.471, 7.664, 16.728], [1.4, 1.225, 14.221], [6.331, 4.945, 16.262], [1.62, 5.343, 17.329], [2.738, 10.449, 18.277], [6.738, 9.483, 14.999], [3.899, 8.97, 12.215], [8.308, 9.022, 11.873], [4.717, 3.896, 16.381], [10.435, 1.667, 20.04], [3.153, 0.632, 13.013], [6.165, 5.081, 12.301], [10.017, 9.282, 13.665], [3.8, 10.427, 15.026], [2.923, 7.414, 17.962], [5.95, 8.385, 10.761], [8.133, 3.564, 15.657]]}, "structure_after_r2SCAN": {"cell_angstrom": [10.5, 10.5, 29.0], "elements": "Si O Si O O O O O O Si O O Si O O O Si O O O Si O O O Si O O O O O Si O Si Si Si Si Si Si O O O O O Si Si O O O Si O O Si O Si Si O O Si O Si O O O O Si O O O O O Si O O Hf O O O O O O O O Hf Hf O Hf O O Hf O O O O O O O O O Hf Hf Hf Hf Hf Hf Hf O Hf O O O O O Hf Hf Hf Hf O O O Hf O O O Hf O O O Hf O O O O O Hf Hf O O O O Hf O Hf O O O Ge Gd Gd O O O Gd O O O O Ge O Gd Gd O O O O Gd", "tags": "001010011000010001111111000001010000111000110110110101100110010001101110211221221112112121212112221212111221111211212211222211222212122112121221111111111111111111111", "positions_angstrom": [[4.132, 8.754, 5.881], [2.688, 8.373, 5.179], [9.885, 9.59, 11.999], [7.721, 10.191, 6.242], [0.287, 4.389, 14.603], [3.812, 10.216, 6.489], [1.936, 1.716, 6.0], [4.218, 2.654, 10.204], [4.552, 10.473, 9.793], [5.612, 3.394, 6.593], [0.353, 2.418, 8.089], [10.269, 0.332, 6.596], [8.254, 7.881, 8.417], [9.401, 2.807, 10.256], [8.756, 3.938, 7.852], [3.432, 5.638, 8.299], [9.342, 2.672, 8.683], [2.532, 1.018, 11.057], [2.52, 6.939, 12.129], [8.258, 1.648, 12.335], [4.471, 9.006, 10.446], [5.315, 5.139, 10.266], [5.701, 1.586, 13.064], [1.354, 6.434, 9.964], [0.407, 1.832, 6.551], [3.043, 1.366, 8.269], [9.001, 9.326, 8.399], [4.945, 4.82, 6.17], [0.233, 7.231, 5.501], [0.373, 8.454, 11.4], [9.237, 6.753, 5.939], [3.531, 7.959, 9.654], [8.638, 3.799, 6.225], [2.546, 6.866, 8.924], [3.883, 5.871, 6.744], [1.753, 7.31, 6.027], [1.057, 6.971, 11.487], [6.887, 2.498, 12.402], [0.303, 0.816, 17.686], [9.83, 2.774, 5.724], [2.514, 5.866, 5.849], [5.71, 3.415, 8.197], [1.075, 6.732, 15.155], [0.343, 2.852, 14.082], [7.04, 8.724, 6.023], [3.798, 5.885, 16.15], [10.564, 2.988, 12.49], [8.46, 1.379, 8.205], [5.45, 3.626, 9.796], [10.42, 0.55, 11.529], [4.424, 7.41, 6.769], [0.076, 5.998, 14.189], [5.634, 8.903, 5.219], [7.478, 8.231, 11.091], [9.671, 1.98, 11.613], [9.16, 6.843, 7.562], [8.917, 5.226, 5.512], [3.499, 1.242, 9.81], [8.114, 7.304, 9.902], [3.354, 1.25, 6.701], [6.888, 8.104, 7.545], [0.159, 6.119, 12.55], [7.098, 3.296, 5.928], [4.581, 2.198, 6.189], [8.854, 0.055, 7.355], [9.606, 2.217, 14.922], [6.599, 3.065, 10.891], [1.863, 7.658, 7.646], [9.018, 6.265, 14.628], [7.529, 7.378, 12.449], [3.702, 7.695, 12.887], [8.114, 7.74, 5.276], [9.272, 2.498, 23.328], [3.532, 9.081, 15.869], [0.357, 4.277, 17.883], [6.463, 2.495, 23.378], [9.273, 6.0, 23.326], [3.147, 8.228, 14.27], [1.533, 4.247, 21.566], [4.028, 9.496, 23.329], [5.317, 6.27, 18.634], [3.008, 5.973, 19.685], [1.529, 2.481, 18.237], [10.567, 11.245, 22.955], [0.402, 7.557, 18.18], [7.046, 9.679, 17.431], [4.023, 2.503, 23.324], [5.34, 3.917, 17.532], [7.9, 2.497, 21.855], [5.35, 2.424, 19.469], [4.064, 7.746, 21.369], [8.88, 9.183, 16.467], [9.278, 9.498, 23.328], [2.83, 3.924, 17.654], [8.034, 9.534, 19.564], [4.02, 6.0, 23.33], [6.462, 5.996, 23.379], [4.058, 4.254, 21.369], [5.725, 1.289, 15.212], [5.317, 7.747, 22.955], [1.457, 9.457, 18.212], [2.651, 5.998, 21.853], [6.827, 2.531, 18.004], [9.379, 4.152, 19.224], [9.211, 7.84, 19.176], [6.783, 4.247, 21.565], [10.57, 7.747, 22.95], [2.84, 2.575, 19.773], [5.364, 9.375, 18.969], [8.082, 2.525, 19.736], [4.491, 3.142, 14.896], [9.309, 4.246, 21.371], [4.122, 7.775, 19.322], [4.102, 4.189, 19.166], [7.9, 5.997, 21.854], [4.329, 11.17, 19.188], [9.312, 11.245, 21.371], [1.213, 5.998, 23.376], [10.509, 9.582, 19.577], [9.423, 11.266, 19.284], [1.212, 2.496, 23.382], [6.469, 9.498, 23.38], [6.786, 11.246, 21.563], [5.312, 4.247, 22.953], [8.639, 5.986, 19.738], [4.929, 6.716, 13.062], [6.788, 7.748, 21.568], [5.32, 11.245, 22.953], [1.536, 11.247, 21.566], [4.062, 11.244, 21.372], [1.604, 9.578, 16.159], [9.312, 7.748, 21.368], [8.153, 4.067, 17.672], [2.655, 9.498, 21.855], [2.649, 2.498, 21.856], [7.164, 3.829, 13.321], [6.978, 2.593, 15.934], [1.539, 7.749, 21.561], [5.552, 11.348, 17.35], [10.563, 4.246, 22.955], [8.088, 11.399, 17.763], [7.904, 9.497, 21.856], [1.219, 9.496, 23.378], [2.865, 9.459, 19.781], [7.572, 7.562, 17.788], [6.133, 6.732, 17.135], [7.998, 8.297, 14.568], [10.242, 10.653, 15.57], [5.532, 8.271, 16.418], [1.618, 1.908, 14.316], [6.406, 5.559, 15.808], [1.752, 6.001, 17.109], [2.807, 11.236, 17.945], [6.873, 10.185, 15.291], [3.989, 9.099, 12.021], [8.37, 9.53, 11.344], [4.771, 4.496, 15.933], [10.607, 2.446, 19.632], [3.314, 1.317, 13.029], [6.374, 5.518, 12.1], [9.705, 9.42, 13.628], [4.002, 10.758, 14.915], [3.003, 8.051, 17.667], [5.999, 8.492, 10.547], [8.367, 4.168, 15.42]]}, "run_times": ["melt and quench of 2 cells with the learned potential PET-MAD, 64 runs (165 atoms): 3,140 to 6,475 s each on 4 vCPUs (AMD EPYC, Intel Xeon).", "r²SCAN relaxation in VASP, 128 runs (165 atoms): 1,196 to 7,557 s each on 16 vCPUs (AMD EPYC, Intel Xeon).", "HSE06 single point in VASP, 4 runs (165 atoms): 1,632 to 2,377 s each on 16 vCPUs (AMD EPYC)."]}